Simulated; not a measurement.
{"formula": "RbLaSnS4", "space_group": "P2_1/m", "property": "Mössbauer parameters", "of": {"nucleus": "119Sn"}, "method": {"name": "r²SCAN+rVV10", "program": "dft", "known_error": "In our tests its isomer shifts missed 27 measured ones by 0.12 mm/s on average, and its splittings were typically a quarter off, and too large for tin(II)."}, "notes": ["The parameters are for atoms at rest. Velocities are for the γ ray of 23.87 keV. The splitting has the sign of eQVzz, for the excited level's tabulated quadrupole moment Q of −132 mb (Stone, IAEA, INDC(NDS)-0833, 2021).", "The isomer shift is against CaSnO₃ or SnO₂, from the density at the nucleus by a straight line that is fitted to the measured shifts of 27 sites. How well it ranks similar crystals hasn't been tested.", "Spin–orbit coupling is left out, which can move the gradients at and beside Sn. In our tests it moved some heavy elements' by next to nothing, and Bi's in Bi₂Se₃ by over half.", "The remaining notes are on the crystal's structure and ground state.", "The gap in r²SCAN+rVV10 is typically 20 to 30% too narrow, by our tests."], "structure": {"cell": {"a": 6.898, "b": 6.849, "c": 9.022, "beta": 107.89}, "sites": [["Rb", "2e", 0.2413, 0.25, 0.4402], ["La", "2e", 0.2705, 0.25, 0.9446], ["Sn", "2e", 0.7255, 0.25, 0.8203], ["S", "2e", 0.9292, 0.25, 0.6535], ["S", "2e", 0.9393, 0.25, 0.0843], ["S", "4f", 0.488, 0.5134, 0.7861]], "relaxed_in": "r²SCAN+rVV10", "starting_structure": "a calculated one from the Alexandria database"}, "values": {"sites": {"Sn": {"isomer_shift_mm_per_s": 1.23, "quadrupole_splitting_mm_per_s": 0.51, "Vzz_1e21_V_per_m2": -5.97, "asymmetry": 0.47, "Vzz_axis": "at 19° to its shortest bond (to S)"}}}, "ground_state": {"method": "r²SCAN+rVV10", "program": "dft", "energy_above_hull_meV_per_atom": 31, "magnetic_order": "none"}, "notes_on_the_results": {"notes": ["By Löwdin's projections, Sn's valence shell holds 1.12 s and 2.08 p electrons, of which the p orbital along the axis of Vzz holds 0.71 electrons, and the two across it 0.69 each on average. These counts move charge from anions to cations, so they compare only between sites with like neighbours, and to about 0.03 electron. In our tests an imbalance of under 0.2 electron followed the gradient poorly. In a few test crystals an s electron was worth about +3.6 mm/s of shift, and a p electron −0.4."]}, "run_times": {"this_property": ["r²SCAN+rVV10 single point with electric field gradients (14 atoms, 96 k-points): 16 s on 16 vCPUs (Intel Xeon).", "r²SCAN+rVV10 single point (14 atoms, 96 k-points): 9 s on 16 vCPUs (AMD EPYC).", "Together these used 6.7 vCPU-minutes."]}}